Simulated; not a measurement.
{"formula": "Sr3CaIrO6", "space_group": "R-3c", "property": "electronic permittivity and Born charges", "method": {"name": "HSE06 perturbation theory, with the ions held, on the structure from r²SCAN, in its magnetic order and averaged over that order's domains", "program": "dft", "known_error": "In our tests of HSE06 on 15 magnetic insulators, beside four in which it gave no value or didn't finish, the electronic permittivity was typically 6% from the measured one, and no crystal's mean error was much over 10%, except in two compounds of Eu, whose values were 20 and 51% too high, but no tested crystal had a moment on a 4d or 5d metal."}, "notes": ["The indices and the reflectance, at normal incidence, hold well below the gap and above the vibrations, and the polarisability is by Clausius and Mossotti's relation. A single permittivity is a mean over directions, and the single index and the reflectance follow from the mean electronic permittivity. The principal indices are listed lowest first, and the birefringence is their spread.", "Tensors have x along a and y in the plane of a and b, and a Born tensor is that of the atom at its site's listed position, with a row for each direction of the field.", "The structure's stability wasn't tested in HSE06.", "The remaining notes are on the crystal's structure and ground state.", "The ground state's two gaps alone don't show whether spin–orbit coupling has inverted the bands.", "The magnetic orders were compared without spin–orbit coupling, which is strong on Ir, and can change which is lowest.", "r²SCAN can choose the wrong magnetic order, or give one to a crystal that really has none."], "caution": "Some of these results are doubtful; see the notes after them.", "structure": {"cell": {"a": 9.743, "c": 11.459}, "sites": [["Sr", "18e", 0.3639, 0, 0.25], ["Ca", "6a", 0, 0, 0.25], ["Ir", "6b", 0, 0, 0], ["O", "36f", 0.0239, 0.1798, 0.3946]], "relaxed_in": "r²SCAN", "starting_structure": "a calculated one from the Materials Project"}, "values": {"electronic_permittivity": 4.17, "refractive_index": 2.04, "principal_refractive_indices": [2.026, 2.026, 2.077], "birefringence": 0.051, "reflectance_below_the_gap": 0.117, "electronic_polarisability_Å3_per_formula_unit": 19.3, "electronic_permittivity_tensor": [[4.1, 0, 0], [0, 4.1, 0], [0, 0, 4.31]], "born_charges_e": [{"site": "Sr", "mean": 2.62, "tensor": [[2.6, 0, 0], [0, 2.91, 0.45], [0, 0.39, 2.35]]}, {"site": "Ca", "mean": 2.28, "tensor": [[1.54, 0, 0], [0, 1.54, 0], [0, 0, 3.76]]}, {"site": "Ir", "mean": 2.96, "tensor": [[2.98, -0.01, 0], [0.01, 2.98, 0], [0, 0, 2.92]]}, {"site": "O", "mean": -2.18, "tensor": [[-1.8, 0.44, -0.33], [0.36, -2.46, 0.71], [-0.33, 0.68, -2.29]]}]}, "ground_state": {"method": "r²SCAN", "program": "dft", "energy_above_hull_meV_per_atom": 0, "magnetic_order": "ferromagnetic"}, "notes_on_the_results": {"notes": ["Where the gap without exact exchange is narrow or closed, as it is here, HSE06's electronic permittivity can be far off.", "Spin–orbit coupling may invert the bands, and these values, which leave it out, could then be far off.", "The remaining notes are on the crystal's structure and ground state.", "A distortion to a lower symmetry strains the crystal by up to 0.8% and shifts atoms by up to 0.03 Å, which is averaged out in the structure that is given.", "Without a U, the gap in r²SCAN of a compound with moments on an open d shell can be several times too narrow."]}, "run_times": {"this_property": ["HSE06 single point (22 atoms, 32 k-points, spin-polarised): 55 s on 16 vCPUs (AMD EPYC).", "HSE06 DFPT permittivity and Born charges with their ground state (22 atoms, 32 k-points, spin-polarised): 19 min on 32 vCPUs (AMD EPYC).", "Together these used 10 vCPU-hours."]}}